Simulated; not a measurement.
{"material": "amorphous Ge₃₅Se₃₄Te₃₁", "family": "infrared chalcogenide glasses", "design": {"base": "Ge", "second": "Te", "second_percent": 31, "third": "Se", "third_percent": 34, "fourth": null, "fourth_percent": 0}, "nominal_atomic_percent": {"Ge": 35.0, "Se": 34.0, "Te": 31.0}, "method": "One cell of this glass, which learned potentials quenched from the melt and DFT then relaxed. One cell's values scatter about the glass's. The melts were cooled under a load, which was chosen to bring six trial glasses near their measured densities. So fast a quench leaves more disorder than a real glass has, and the composition may really crystallise or unmix. VASP then calculated the cells in r²SCAN+rVV10 at one k-point, without spin. A cell counts as relaxed if no force is over 0.15 eV/Å. A learned potential proposes how the ions follow a strain or a field, and directions in which it slides are pinned. That can leave one cell's modulus a fifth too high. The moduli are Voigt's averages, an upper bound. Neighbours are counted within 0.4 Å of the sum of their covalent radii but not across four-membered rings, and their means are over the atoms. The mean bond length averages each kind of bond's median. The formation energy is from the elements' crystals and molecules, whose runs had their own cutoff and k-meshes, with no correction. The electrons' responses are plain r²SCAN's. The spectrum is of independent electrons on a finer mesh, with the empty bands raised by HSE06's shift. Tauc's line is fitted where α is 100,000 to 400,000 per cm. The index is at 1550 nm, from that spectrum alone. The index leaves out the defects' absorption, below the Tauc gap or under 0.25 eV in r²SCAN. A nearly gapless cell's index can be a fifth from the others'.", "check_against_measurements": {"summary": "Against measurements on chalcogenide films and glasses, this method's mean error, and its root-mean-square error in a change, were: density 3% low and 4% (32 cases, and 1 with no value); Young's modulus 14% low and 20% (32 cases); index 7% high and 11% (18 cases); dielectric constant κ 4% high and 24% (8 cases, and 2 with no value); Tauc gap 22% low and 29% (27 cases). Over amorphous materials of all sorts, they were 1% high and 2% for 50 bond lengths, and 1% high and 13% for 53 coordination numbers. Between like materials the Tauc gap did no better than predicting no change. There were too few cases to judge dielectric constant κ. No formation energy or thermal conductivity was compared.", "properties": {"density": {"bar": "met", "least_change_taken_as_resolved": "10%"}, "Young's modulus": {"bar": "missed, with an error in a change of 20%, against a bar of 13% and 44% for predicting no change", "least_change_taken_as_resolved": "22%"}, "refractive index": {"bar": "missed, with an error in a change of 11%, against a bar of 3.5% and 22% for predicting no change", "least_change_taken_as_resolved": "13%"}, "mean bond length": {"bar": "missed, with an error in a change of 2.7% among films, against a bar of 2% and 22% for predicting no change", "least_change_taken_as_resolved": "4%"}, "mean coordination number": {"bar": "missed, with an error in a change of 13% (15% among films), against a bar of 10% and 69% for predicting no change", "least_change_taken_as_resolved": "17%"}}, "failed": {"Tauc gap, between like materials": "an error in a change of 29%, against a bar of 9% and 24% for predicting no change"}}, "atoms_in_the_cell": {"Ge": 35, "Se": 34, "Te": 31}, "density_g_per_cm3": 4.848, "youngs_modulus_gpa": 19.904, "mean_coordination": 2.68, "mean_bond_length_angstrom": 2.507, "formation_energy_ev_per_atom": -0.075, "bulk_modulus_gpa": 15.379, "shear_modulus_gpa": 7.749, "failures": [], "structure_from_the_learned_potential": {"cubic_cell_side_angstrom": 14.671, "positions_angstrom": {"Ge": [[11.344, 5.27, 10.14], [8.199, 9.325, 8.234], [2.662, 10.483, 11.448], [13.902, 9.944, 11.192], [7.767, 5.411, 11.13], [14.24, 11.937, 5.513], [3.363, 12.672, 3.456], [8.634, 5.759, 3.653], [6.619, 1.002, 9.52], [6.027, 7.641, 5.708], [14.416, 3.823, 2.134], [6.248, 5.511, 9.012], [6.643, 2.359, 1.517], [10.91, 12.983, 1.299], [2.879, 1.748, 1.404], [9.698, 0.931, 7.907], [7.177, 12.523, 11.528], [4.44, 3.67, 8.286], [1.053, 9.266, 3.237], [1.085, 13.583, 10.14], [9.35, 11.169, 13.968], [10.731, 7.71, 10.367], [2.765, 0.841, 12.934], [12.323, 4.877, 13.63], [5.521, 4.072, 4.674], [11.869, 1.723, 0.263], [12.228, 10.246, 3.257], [12.146, 2.636, 7.499], [8.544, 9.802, 2.51], [0.321, 6.183, 1.675], [6.362, 11.178, 5.346], [0.03, 0.008, 6.71], [6.786, 13.599, 8.223], [10.491, 3.124, 1.843], [13.671, 13.81, 12.948]], "Se": [[11.539, 1.342, 9.373], [12.846, 9.969, 5.503], [11.972, 8.878, 12.096], [9.139, 13.325, 7.921], [6.86, 2.737, 13.82], [2.907, 12.869, 11.48], [9.231, 5.114, 1.407], [5.334, 4.189, 2.312], [6.076, 11.778, 9.539], [9.66, 3.984, 11.266], [13.924, 2.98, 14.567], [14.201, 10.655, 1.984], [4.568, 2.003, 10.049], [10.843, 12.153, 3.514], [13.166, 12.995, 7.361], [8.276, 9.222, 0.038], [0.148, 14.02, 4.4], [12.359, 0.083, 1.904], [7.662, 6.842, 7.354], [7.919, 2.479, 8.204], [7.848, 4.101, 5.168], [1.982, 14.029, 7.929], [0.106, 7.187, 3.842], [14.572, 8.785, 9.235], [2.811, 3.116, 14.176], [14.446, 2.371, 6.933], [0.911, 9.662, 12.826], [11.707, 11.299, 14.489], [5.0, 9.587, 6.556], [11.588, 4.95, 7.75], [9.238, 11.31, 11.605], [10.748, 1.609, 5.876], [13.596, 12.377, 10.675], [8.679, 13.153, 0.474]], "Te": [[5.598, 13.573, 5.952], [5.03, 0.32, 1.794], [8.313, 7.936, 11.286], [1.93, 10.685, 5.282], [8.733, 10.363, 5.762], [5.669, 11.272, 2.875], [11.327, 0.583, 12.738], [4.635, 7.451, 9.681], [12.328, 3.588, 3.656], [8.762, 1.353, 2.663], [2.814, 5.84, 10.94], [6.837, 7.637, 3.122], [2.037, 10.106, 8.92], [2.526, 11.937, 0.951], [1.953, 4.392, 8.8], [6.385, 5.22, 13.35], [13.571, 4.741, 11.23], [1.659, 2.696, 3.505], [4.906, 9.687, 12.56], [2.77, 6.351, 0.81], [5.547, 12.173, 13.551], [3.284, 8.864, 1.921], [4.041, 6.034, 5.533], [10.851, 8.165, 2.431], [10.554, 6.988, 4.931], [4.421, 2.174, 6.083], [0.393, 1.087, 11.423], [10.906, 9.04, 8.217], [13.459, 7.153, 14.563], [1.34, 14.49, 0.458], [7.91, 0.334, 11.633]]}}, "structure_relaxed_by_dft": {"cubic_cell_side_angstrom": 14.652, "positions_angstrom": {"Ge": [[11.507, 5.242, 10.134], [8.05, 9.279, 8.539], [2.741, 10.411, 11.42], [13.89, 9.964, 11.173], [7.891, 5.093, 11.25], [14.14, 11.853, 5.557], [3.258, 12.541, 3.473], [8.431, 5.874, 3.245], [6.535, 1.281, 9.24], [6.277, 7.71, 5.675], [14.498, 3.766, 2.163], [6.324, 5.475, 9.298], [6.75, 2.251, 1.667], [10.883, 13.03, 1.401], [2.982, 1.661, 1.503], [9.655, 1.078, 7.702], [7.148, 12.806, 11.415], [4.49, 3.986, 8.235], [1.034, 9.261, 3.184], [1.003, 13.462, 10.176], [9.293, 11.485, 13.853], [10.78, 7.648, 10.401], [2.854, 0.752, 12.976], [12.398, 4.636, 13.565], [5.429, 4.265, 4.548], [11.882, 1.682, 0.365], [12.19, 10.211, 3.202], [12.273, 2.642, 7.529], [8.453, 9.643, 2.32], [0.418, 6.088, 1.588], [5.983, 11.062, 5.682], [14.62, 14.587, 6.781], [6.646, 13.795, 8.047], [10.498, 3.094, 1.888], [13.67, 13.849, 12.955]], "Se": [[11.503, 1.215, 9.246], [12.76, 9.853, 5.465], [11.934, 8.978, 12.094], [8.94, 13.5, 7.405], [7.206, 2.191, 13.999], [2.867, 12.809, 11.47], [9.219, 4.943, 1.155], [5.318, 4.101, 2.185], [6.01, 12.026, 9.472], [9.872, 3.803, 11.218], [14.011, 2.832, 14.627], [14.174, 10.73, 1.972], [4.417, 2.164, 9.84], [10.782, 12.081, 3.568], [12.954, 12.974, 7.311], [8.094, 9.599, 14.522], [0.157, 13.943, 4.474], [12.469, 0.032, 1.963], [7.585, 6.788, 7.747], [7.958, 2.744, 8.02], [7.758, 4.433, 5.003], [1.87, 13.707, 7.971], [0.078, 7.158, 3.714], [14.428, 9.037, 9.079], [2.941, 3.017, 14.216], [14.604, 2.284, 7.185], [0.929, 9.68, 12.792], [11.633, 11.416, 14.455], [4.872, 9.384, 6.945], [11.732, 4.964, 7.759], [9.182, 11.548, 11.485], [10.866, 1.839, 5.788], [13.458, 12.406, 10.728], [8.712, 13.431, 0.514]], "Te": [[5.108, 13.492, 6.032], [5.083, 0.246, 2.073], [8.532, 7.58, 11.696], [1.86, 10.549, 5.344], [8.43, 10.402, 6.053], [5.505, 11.069, 3.122], [11.364, 0.663, 12.743], [4.833, 6.825, 11.1], [12.325, 3.97, 3.562], [8.836, 1.395, 2.999], [2.238, 5.674, 11.087], [6.778, 7.492, 2.161], [2.325, 9.561, 8.99], [2.594, 11.831, 0.923], [2.314, 5.423, 8.342], [6.087, 4.354, 13.01], [13.687, 4.393, 11.177], [1.685, 2.583, 3.589], [5.05, 9.866, 12.556], [2.84, 6.351, 0.68], [5.523, 12.465, 13.459], [3.325, 8.811, 1.969], [3.993, 6.254, 5.253], [10.943, 8.116, 2.222], [10.212, 7.086, 4.696], [4.567, 2.39, 6.132], [0.508, 1.052, 11.405], [10.792, 9.019, 8.257], [13.55, 6.955, 14.39], [1.407, 14.406, 0.512], [8.038, 0.584, 11.205]]}}, "run_times": ["melt and quench on a learned NEP in LAMMPS, and an anneal on PET-MAD-S 1.6, 6 runs (100 atoms): 658 to 1,570 s each on 4 vCPUs (AMD EPYC, Intel Xeon).", "r²SCAN+rVV10 relaxation in VASP, 6 runs (100 atoms): 529 to 1,332 s each on 16 vCPUs (AMD EPYC, Intel Xeon).", "r²SCAN response to a field in VASP, 4 runs (100 atoms): 1,402 to 3,432 s each on 16 vCPUs (AMD EPYC, Intel Xeon).", "r²SCAN+rVV10 force constants in VASP, 4 runs (100 atoms): 540 to 691 s each on 16 vCPUs (AMD EPYC).", "r²SCAN+rVV10 elastic constants in VASP, 6 runs (100 atoms): 856 to 1,307 s each on 16 vCPUs (AMD EPYC, Intel Xeon).", "HSE06 levels in VASP, 4 runs (100 atoms): 155 to 349 s each on 16 vCPUs (AMD EPYC, Intel Xeon).", "r²SCAN optical spectrum in VASP, 4 runs (100 atoms): 542 to 1,219 s each on 16 vCPUs (AMD EPYC, Intel Xeon)."]}